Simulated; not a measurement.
{"formula": "C13H13N3O2S", "space_group": "P-1", "property": "spin–orbit splittings at the band edges", "method": {"name": "r²SCAN with spin–orbit coupling", "program": "dft", "known_error": "In our tests on 11 semiconductors with no atom heavier than tellurium, r²SCAN's split-off energies were typically 5% under the measured ones (in Carrier and Wei, arXiv:cond-mat/0403409), while its gaps are usually too narrow, and its spin splittings have had only one test against measurement (Sakano et al., arXiv:1205.3005)."}, "notes": ["The bands, and so the gap, were made self-consistent with spin–orbit coupling, with no atom moved.", "The crystal has an inversion, which with time reversal keeps every level twofold, so no band's spins are split.", "Coordinates of k are in the reciprocal axes of the conventional cell.", "The remaining notes are on the crystal's structure and ground state.", "In a crystal of molecules, the gap in r²SCAN+rVV10 was typically 35 to 45% narrower than by G₀W₀ in our tests."], "structure": {"cell": {"a": 8.666, "b": 9.744, "c": 9.6, "alpha": 60.38, "beta": 67.21, "gamma": 62.67}, "sites": [["C", "2i", 0.0846, 0.2939, 0.1538], ["C", "2i", 0.1718, 0.7552, 0.1123], ["C", "2i", 0.2103, 0.0005, 0.4042], ["C", "2i", 0.2165, 0.3393, 0.5392], ["C", "2i", 0.2287, 0.3567, 0.1254], ["C", "2i", 0.2282, 0.449, 0.5838], ["C", "2i", 0.2774, 0.0462, 0.5808], ["C", "2i", 0.2783, 0.5858, 0.1041], ["C", "2i", 0.2848, 0.1669, 0.6265], ["C", "2i", 0.3204, 0.7727, 0.6162], ["C", "2i", 0.3369, 0.8739, 0.669], ["C", "2i", 0.3621, 0.1147, 0.7553], ["C", "2i", 0.3679, 0.2346, 0.79], ["H", "2i", 0.0329, 0.6592, 0.7628], ["H", "2i", 0.0489, 0.3453, 0.0357], ["H", "2i", 0.0843, 0.8321, 0.0246], ["H", "2i", 0.0912, 0.7451, 0.2346], ["H", "2i", 0.1545, 0.3857, 0.4386], ["H", "2i", 0.1771, 0.5837, 0.5174], ["H", "2i", 0.2628, 0.8188, 0.0829], ["H", "2i", 0.3604, 0.5934, -0.0169], ["H", "2i", 0.3585, 0.6373, 0.6812], ["H", "2i", 0.3648, 0.5072, 0.1927], ["H", "2i", 0.3955, 0.8196, 0.7734], ["H", "2i", 0.4224, -0.0164, 0.8264], ["H", "2i", 0.4284, 0.1961, 0.8893], ["O", "2i", 0.155, 0.5033, 0.1426], ["O", "2i", 0.3868, 0.2921, 0.0846], ["N", "2i", 0.2131, 0.1098, 0.4465], ["N", "2i", 0.2561, 0.834, 0.4839], ["N", "2i", 0.3018, 0.3994, 0.7078], ["S", "2i", 0.1488, 0.0717, 0.2198]], "relaxed_in": "r²SCAN+rVV10", "starting_structure": "a measured one from the Crystallography Open Database"}, "values": {"r²SCAN_gap_without_the_coupling_eV": 2.82, "r²SCAN_gap_with_the_coupling_eV": 2.82, "valence_top_at": "near k = (0.38, 0.54, 0.58)", "conduction_bottom_at": "near k = (0.25, 0.58, 0)", "valence_spin_splitting_meV": 0, "valence_spin_splitting_coefficient_α_eV_Å": 0, "conduction_spin_splitting_meV": 0, "conduction_spin_splitting_coefficient_α_eV_Å": 0}, "ground_state": {"method": "r²SCAN+rVV10", "program": "dft", "energy_above_hull_meV_per_atom": 228, "magnetic_order": "none"}, "notes_on_the_results": {"notes": ["Without the coupling, neither edge is a threefold level that lies clear of the other bands, so no split-off energy is given.", "The remaining notes are on the crystal's structure and ground state.", "Its volume ends 8% smaller than in the measured structure from which it began. The calculation leaves out thermal and zero-point expansion."]}, "run_times": {"this_property": ["r²SCAN single point, 2 runs (64 atoms): 7 s (3×3×3 k-mesh) and 16 s (80 k-points) on 16 vCPUs (AMD EPYC).", "r²SCAN single point with band energies, 2 runs (64 atoms, 3×3×3 k-mesh): 18 s (bands at 97 k-points) and 32 s (bands at 61 k-points) on 16 vCPUs.", "r²SCAN+SOC single point with band energies (64 atoms, 3×3×3 k-mesh, with a search for the band edges over many further k-points): 40 s on 16 vCPUs (Intel Xeon).", "Together these used 30 vCPU-minutes."]}}